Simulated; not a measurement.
{"material": "GaN with Be on 8.33% of the cation sites and Ge on 8.33% of the cation sites, stress-free", "wanted": "its permittivity, stiffness and piezoelectric constants", "series": ["GaN with 4 Be on cation sites and 4 X on cation sites, in a cell of 48 formula units, stress-free: the element X changes", "GaN with n Be on cation sites and n Ge on cation sites, in a cell of 48 formula units, stress-free: the number n changes", "GaN with 4 X on cation sites and 4 Ge on cation sites, in a cell of 48 formula units, stress-free: the element X changes"], "method": "Plane-wave PAW DFT in our DFT code, at 0 K, in a neutral periodic cell of 48 formula units, Ga40Be4Ge4N48, with a smooth cutoff centred at 570 eV (510 in HSE06). Structures were searched with the learned potential PET-MAD, and relaxed on the forces of r²SCAN+rVV10. The cations are in one fixed quasi-random arrangement. The cell's a and c are relaxed, and it keeps its hexagonal shape. Values in r²SCAN, PBEsol, LDA and HSE06 are each relaxed again in that functional, on its own lattice. Gaps are between the last filled and the first empty level on four k-points that include Γ, after a search for lower electronic states. Optical permittivities and Born charges are by perturbation theory, on k-points that our DFT code refines. The ions' harmonic response, the stiffness and the Berry phases are by finite differences on a shifted 2×2×2 k-mesh, and in HSE06 on those four points.", "definitions": "Permittivities are relative and at fixed strain, stiffnesses are at fixed field, and piezoelectric constants are the proper ones. All are those of one domain, with no part from moving walls, hopping defects or a change of phase. Axis 3 is c, from a cation to the anion that it bonds along c, and the tensors are averaged about it. d33f = e33/C33 and e31f = e31 − e33·C13/C33 are a clamped film's, kt² = e33²/(e33² + ε₀·ε33·C33), and the sound speed is the longitudinal one at open circuit. The effective polar frequency is that at which one vibration with all the Born charges' strength would give the ions' part of the permittivity. The shifts are means along axis 3, for a field or a strain along it, and linearity is tested only there. Coordinations are Hoppe's effective ones.", "known_errors": ["Mean errors of r²SCAN+rVV10 against measurements at room temperature, with marks that were set beforehand: undoped wurtzites' stiffness, 5% on 15 values (mark 10%); undoped wurtzites' piezoelectric constants, 17% on 6 values (mark 20%); undoped wurtzites' static permittivity, 8% on 5 values (mark 15%); d33 in wurtzite alloys other than AlScN, 57% on 4 values (mark 30%), which misses; their gain in d33, 37% on 6 changes with doping (mark 50%); wurtzites' optical permittivity, 12% on 11 values (mark 10%) and 37% on 5 changes with doping (mark 50%), which misses.", "For GaN alone, the sizes were off by these amounts: static permittivity +0 to +1% (2 values); stiffness −2 to +5% (5 values); optical permittivity +1% (1 value).", "Most alloys' measured values are films' or resonators', and laboratories differ by up to about half, so that error may not all be the method's. Strained films, GaN's piezoelectric constants and hosts other than AlN, GaN and ZnO weren't checked against measurements.", "Against denser k-meshes, in three alloys, the semilocal permittivities, stiffnesses and e33 moved by 0.2% at most, and the shears' e by under 2%.", "In 8 polar cells VASP, along our DFT code's patterns of shifts, differed on average by 12.6% in the ions' part of ε33, 1.2% in e33 and 0.3% in C33.", "In 12 nitride alloys, the standard deviation between two or three quasi-random arrangements was 0 to 8% in e33, 1 to 12% in d33f and 0 to 5% in ε33."], "phases": {"wurtzite": {"static_permittivity_33": {"r²SCAN+rVV10": 10.92, "r²SCAN": 11.02, "PBEsol": 11.58, "LDA": 11.09, "HSE06": 10.69}, "static_permittivity_11": {"r²SCAN+rVV10": 9.75, "r²SCAN": 9.81, "PBEsol": 10.31, "LDA": 9.91, "HSE06": 9.49}, "optical_permittivity_33": {"r²SCAN+rVV10": 5.55, "r²SCAN": 5.54, "PBEsol": 6.05, "LDA": 5.85, "HSE06": 5.23}, "optical_permittivity_11": {"r²SCAN+rVV10": 5.36, "r²SCAN": 5.35, "PBEsol": 5.82, "LDA": 5.64, "HSE06": 5.07}, "e33_C_per_m2": {"r²SCAN+rVV10": 0.67, "r²SCAN": 0.6, "PBEsol": 0.64, "LDA": 0.72, "HSE06": 0.64}, "e31_C_per_m2": {"r²SCAN+rVV10": -0.4, "r²SCAN": -0.37, "PBEsol": -0.4, "LDA": -0.44, "HSE06": -0.38}, "e15_C_per_m2": {"r²SCAN+rVV10": -0.26, "r²SCAN": -0.23, "PBEsol": -0.26, "LDA": -0.29, "HSE06": -0.25}, "d33_pm_per_V": {"r²SCAN+rVV10": 2.3, "r²SCAN": 2.0, "PBEsol": 2.3, "LDA": 2.4, "HSE06": 2.2}, "d31_pm_per_V": {"r²SCAN+rVV10": -1.2, "r²SCAN": -1.1, "PBEsol": -1.3, "LDA": -1.3, "HSE06": -1.2}, "d15_pm_per_V": {"r²SCAN+rVV10": -2.7, "r²SCAN": -2.3, "PBEsol": -2.7, "LDA": -2.9, "HSE06": -2.4}, "d33f_pm_per_V": {"r²SCAN+rVV10": 1.68, "r²SCAN": 1.52, "PBEsol": 1.71, "LDA": 1.78, "HSE06": 1.62}, "e31f_C_per_m2": {"r²SCAN+rVV10": -0.56, "r²SCAN": -0.51, "PBEsol": -0.55, "LDA": -0.61, "HSE06": -0.53}, "thickness_coupling_kt2_percent": {"r²SCAN+rVV10": 1.2, "r²SCAN": 0.9, "PBEsol": 1.1, "LDA": 1.3, "HSE06": 1.1}, "C33_GPa": {"r²SCAN+rVV10": 399, "r²SCAN": 393, "PBEsol": 377, "LDA": 404, "HSE06": 395}, "C11_GPa": {"r²SCAN+rVV10": 368, "r²SCAN": 365, "PBEsol": 347, "LDA": 369, "HSE06": 370}, "C12_GPa": {"r²SCAN+rVV10": 133, "r²SCAN": 128, "PBEsol": 125, "LDA": 134, "HSE06": 130}, "C13_GPa": {"r²SCAN+rVV10": 95, "r²SCAN": 92, "PBEsol": 90, "LDA": 97, "HSE06": 94}, "C44_GPa": {"r²SCAN+rVV10": 99, "r²SCAN": 100, "PBEsol": 93, "LDA": 98, "HSE06": 102}, "sound_speed_along_c_km_per_s": {"r²SCAN+rVV10": 8.22, "r²SCAN": 8.18, "PBEsol": 8.01, "LDA": 8.19, "HSE06": 8.19}, "gap_eV": {"r²SCAN+rVV10": 2.17, "r²SCAN": 2.16, "PBEsol": 1.69, "LDA": 1.9, "HSE06": 3.04}, "lattice_constants_A": {"r²SCAN+rVV10": [3.146, 5.124], "r²SCAN": [3.152, 5.134], "PBEsol": [3.151, 5.134], "LDA": [3.122, 5.09], "HSE06": [3.152, 5.125]}, "what_explains_them_in_r²SCAN+rVV10": {"c_over_a": 1.629, "mean_u": 0.3771, "least_and_most_buckling_of_a_column_A": [0.57, 0.71], "volume_per_cation_site_A3": 21.95, "density_g_per_cm3": 5.969, "by_element": {"Ga": {"coordination": 4.0, "bond_A": 1.939, "bader_charge_e": 1.66, "born_charge_11_33_e": [2.63, 2.77], "shift_against_N_pm_per_MV_per_cm": 0.24, "shift_against_N_pm_per_percent_of_strain": 0.84}, "Be": {"coordination": 4.0, "bond_A": 1.809, "bader_charge_e": 1.73, "born_charge_11_33_e": [1.85, 1.96], "shift_against_N_pm_per_MV_per_cm": 0.26, "shift_against_N_pm_per_percent_of_strain": -0.26}, "Ge": {"coordination": 4.0, "bond_A": 1.875, "bader_charge_e": 2.07, "born_charge_11_33_e": [3.12, 3.13], "shift_against_N_pm_per_MV_per_cm": 0.19, "shift_against_N_pm_per_percent_of_strain": 0.72}, "N": {"coordination": 3.9, "bond_A": 1.92, "bader_charge_e": -1.7, "born_charge_11_33_e": [-2.6, -2.73]}}, "effective_polar_frequency_11_33_per_cm": [558, 530], "ions'_part_of_the_permittivity_33": {"linear": 5.37, "between fields of ±1 MV/cm": 5.37}, "with_the_ions_clamped": {"e33_C_per_m2": -0.84, "C33_GPa": 472}, "ions'_part_of_e33_C_per_m2": {"linear": 1.51, "between strains of ±0.5%": 1.51}}}}, "changes": {"from": "GaN, stress-free", "the wurtzite phase's static permittivity along c": {"r²SCAN+rVV10": 0.38, "r²SCAN": 0.39, "PBEsol": 0.39, "LDA": 0.39, "HSE06": 0.41, "methods_agree_on_the_sign": "yes"}, "the wurtzite phase's e33, in C/m²": {"r²SCAN+rVV10": -0.12, "r²SCAN": -0.13, "PBEsol": -0.11, "LDA": -0.09, "HSE06": -0.13, "methods_agree_on_the_sign": "yes"}, "the wurtzite phase's d33 with its plane clamped, in pm/V": {"r²SCAN+rVV10": -0.28, "r²SCAN": -0.3, "PBEsol": -0.25, "LDA": -0.2, "HSE06": -0.3, "methods_agree_on_the_sign": "yes"}, "the wurtzite phase's thickness coupling kt², in %": {"r²SCAN+rVV10": -0.4, "r²SCAN": -0.5, "PBEsol": -0.4, "LDA": -0.4, "HSE06": -0.5, "methods_agree_on_the_sign": "yes"}, "the wurtzite phase's C33, in GPa": {"r²SCAN+rVV10": -5, "r²SCAN": -6, "PBEsol": -5, "LDA": -5, "HSE06": -6, "methods_agree_on_the_sign": "yes"}}, "r²SCAN+rVV10_structure_of_the_wurtzite_phase": {"cell_A": [[9.437, 0.0, 0.0], [0.0, 10.897, 0.0], [0.0, 0.0, 10.247]], "fractional_positions": {"Ga": "0.9972 0.9978 0.9978; 0.1687 0.2494 0.9984; 0.0021 0.1653 0.2506; 0.1691 0.4150 0.2507; 0.0045 0.9985 0.5018; 0.1717 0.2434 0.5026; 0.0012 0.1656 0.7507; 0.1730 0.4195 0.7489; 0.9990 0.4999 0.9965; 0.1718 0.7497 0.9910; 0.0004 0.6680 0.2528; 0.1705 0.9195 0.2568; 0.0018 0.5020 0.5038; 0.1692 0.7553 0.5076; 0.0037 0.6685 0.7503; 0.1742 0.9153 0.7458; 0.3387 0.9998 0.9972; 0.5016 0.2483 0.9932; 0.3349 0.1635 0.2553; 0.4967 0.4141 0.2502; 0.4965 0.2452 0.5075; 0.3369 0.1664 0.7459; 0.3385 0.5028 0.9855; 0.4987 0.7542 0.9882; 0.5010 0.9224 0.2525; 0.4957 0.7578 0.5067; 0.4965 0.9170 0.7500; 0.8291 0.2447 0.9962; 0.6626 0.1635 0.2464; 0.6604 0.0004 0.5007; 0.8320 0.2457 0.5023; 0.6616 0.1672 0.7546; 0.8286 0.4157 0.7497; 0.6628 0.4978 0.9898; 0.8293 0.7552 0.9958; 0.8286 0.9216 0.2484; 0.6626 0.4986 0.5071; 0.8341 0.7537 0.5034; 0.6580 0.6633 0.7486; 0.8288 0.9188 0.7550", "Be": "0.3343 0.0002 0.5030; 0.5014 0.4160 0.7489; 0.3361 0.6674 0.7484; 0.6651 0.9999 0.9988", "Ge": "0.3333 0.6643 0.2497; 0.3359 0.4997 0.5108; 0.8341 0.4155 0.2514; 0.6669 0.6667 0.2528", "N": "0.0011 0.9978 0.1891; 0.1685 0.2505 0.1896; 0.0006 0.1676 0.4383; 0.1742 0.4193 0.4417; 0.0001 0.9975 0.6903; 0.1667 0.2518 0.6894; 0.0005 0.1668 0.9404; 0.1672 0.4181 0.9392; 0.9954 0.4976 0.1920; 0.1735 0.7465 0.1894; 0.0017 0.6685 0.4399; 0.1777 0.9202 0.4437; 0.9987 0.4994 0.6900; 0.1780 0.7431 0.6931; 0.9984 0.6682 0.9421; 0.1678 0.9173 0.9375; 0.3337 0.9989 0.1860; 0.4982 0.2521 0.1862; 0.3348 0.1565 0.4427; 0.4933 0.4187 0.4390; 0.3351 0.0017 0.6771; 0.5003 0.2619 0.6935; 0.3328 0.1662 0.9363; 0.5005 0.4147 0.9270; 0.3337 0.5053 0.1853; 0.5001 0.7428 0.1913; 0.3338 0.6601 0.4338; 0.4895 0.9206 0.4399; 0.3426 0.5056 0.6896; 0.4892 0.7457 0.6915; 0.3355 0.6679 0.9257; 0.5106 0.9220 0.9410; 0.6650 0.9998 0.1778; 0.8326 0.2558 0.1904; 0.6647 0.1685 0.4358; 0.8328 0.4175 0.4340; 0.6646 0.0010 0.6871; 0.8327 0.2487 0.6892; 0.6660 0.1556 0.9435; 0.8327 0.4147 0.9401; 0.6708 0.5018 0.1921; 0.8270 0.7470 0.1910; 0.6645 0.6667 0.4348; 0.8322 0.9184 0.4374; 0.6572 0.4944 0.6916; 0.8304 0.7488 0.6906; 0.6661 0.6657 0.9395; 0.8227 0.9223 0.9440"}}, "run_times": ["one phase's search with PET-MAD, and its r²SCAN+rVV10 relaxations in our DFT code, 2 runs (96 atoms): 72 to 107 s each on 8 vCPUs (AMD EPYC, Intel Xeon).", "r²SCAN+rVV10 relaxations and responses to fields and strains, for 1 phase, in our DFT code (96 atoms): 4,269 s on 16 vCPUs (Intel Xeon).", "the phases relaxed again in r²SCAN, in our DFT code, with steps from PET-MAD (96 atoms): 54 s on 8 vCPUs (Intel Xeon).", "r²SCAN relaxations and responses to fields and strains, for 1 phase, in our DFT code (96 atoms): 4,095 s on 16 vCPUs (Intel Xeon).", "the phases relaxed again in PBEsol, in our DFT code, with steps from PET-MAD (96 atoms): 47 s on 8 vCPUs (Intel Xeon).", "PBEsol relaxations and responses to fields and strains, for 1 phase, in our DFT code (96 atoms): 2,378 s on 16 vCPUs (AMD EPYC).", "the phases relaxed again in LDA, in our DFT code, with steps from PET-MAD (96 atoms): 48 s on 8 vCPUs (AMD EPYC).", "LDA relaxations and responses to fields and strains, for 1 phase, in our DFT code (96 atoms): 7,012 s on 16 vCPUs (Intel Xeon).", "HSE06 relaxations and responses to fields and strains, for 1 phase, in our DFT code (96 atoms): 9,180 s on 16 vCPUs (AMD EPYC)."]}